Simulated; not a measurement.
{"formula": "Rb2AgICl4", "space_group": "C2/c", "property": "relaxed structure and formation energy", "method": {"name": "r²SCAN+rVV10", "program": "dft"}, "notes": ["The values with spin–orbit coupling rest on a further run, with no atom moved. All the others leave it out.", "The hull is built from a list of measured and predicted phases of these elements, in the same method. Most of those were relaxed by a learned potential and then loosely by DFT, which in a few left the potential's cell as it was.", "In our tests the cohesive energies of 22 transition metals missed by 0.4 eV per atom on average, and a compound carries its elements' errors in proportion.", "A label such as Rb1 counts that element's sites, in the structure's order.", "The formation energy is relative to bcc Rb, fcc Ag, solid I₂ and Cl₂ molecules.", "Our list of phases has no other structure of this formula, so none was compared.", "The gap of a halide in r²SCAN+rVV10 is typically 25 to 35% too narrow, by our tests."], "caution": "Some of these results are doubtful; see the notes after them.", "values": {"formation_energy_eV_per_atom": -1.299, "energy_above_hull_meV_per_atom": 125, "cohesive_energy_eV_per_atom": 2.74, "band_gap_eV": 2.48, "gap_is_direct": false, "least_direct_gap_eV": 2.54, "density_g_per_cm3": 3.25, "volume_Å3_per_atom": 34.97, "magnetic_order": "none", "formation_energy_with_spin_orbit_eV_per_atom": -1.301, "band_gap_with_spin_orbit_eV": 2.38, "least_direct_gap_with_spin_orbit_eV": 2.43, "dimensions_of_bonding": 3, "is_polar": false, "nearest_neighbours_Å": {"Ag–Cl": 2.38, "I–Cl": 2.56, "Rb–Cl": 3.11}, "neighbours": {"Rb1": "6 Cl (2 at 3.11, 2 at 3.17 and 2 at 3.19 Å) [RbCl₆ octahedron, angles 81 to 99°]", "Rb2": "6 Cl (2 at 3.29, 2 at 3.31 and 2 at 3.41 Å) [RbCl₆ octahedron, angles 76 to 104°]", "Ag": "2 Cl at 2.38 Å (180° apart)", "I": "2 Cl at 2.56 Å (180° apart)", "Cl1": "1 Ag at 2.38 Å and 3 Rb (1 at 3.17, 1 at 3.29 and 1 at 3.31 Å)", "Cl2": "1 I at 2.56 Å and 3 Rb (1 at 3.11, 1 at 3.19 and 1 at 3.41 Å)"}, "lowest_mixture_of_other_formulas": [{"formula": "RbAgCl3", "space_group": "Pm-3m", "share_of_atoms": 0.625, "formation_energy_eV_per_atom": -1.366, "structure_is_from": "the Materials Project"}, {"formula": "RbCl", "space_group": "Pm-3m", "share_of_atoms": 0.25, "formation_energy_eV_per_atom": -2.282, "structure_is_from": "the Materials Project"}, {"formula": "I2", "share_of_atoms": 0.125}], "energy_above_that_mixture_meV_per_atom": 125}, "structure": {"cell": {"a": 11.193, "b": 13.957, "c": 8.912, "beta": 126.52}, "sites": [["Rb", "4a", 0, 0, 0], ["Rb", "4c", 0.25, 0.25, 0], ["Ag", "4d", 0.25, 0.25, 0.5], ["I", "4b", 0, 0.5, 0], ["Cl", "8f", 0.0639, 0.2232, 0.5459], ["Cl", "8f", 0.247, 0.0081, 0.941]], "relaxed_in": "r²SCAN+rVV10", "before_relaxation": {"source": "a calculated one from the Alexandria database", "space_group": "C2/c", "cell": {"a": 10.904, "b": 15.847, "c": 9.382, "beta": 123.79}, "sites": [["Rb", "4a", 0, 0, 0], ["Rb", "4c", 0.25, 0.25, 0], ["Ag", "4d", 0.25, 0.25, 0.5], ["I", "4b", 0, 0.5, 0], ["Cl", "8f", 0.0744, 0.2106, 0.562], ["Cl", "8f", 0.2399, 0.042, 0.9147]]}}, "notes_on_the_results": {"notes": ["DFT reaches this structure both by itself and after a learned potential has taken the relaxation's first steps. No distortion of lower symmetry was looked for, except any that an order of spins or orbitals brings, so the crystal may be unstable against one.", "The crystal's relaxation moved far from the starting structure.", "The RbCl in the mixture lies 5 meV per atom below its usual form, which is in space group Fm-3m (COD 9009736).", "No moments survive from a start with parallel spins.", "The band gap is indirect, from the zone-boundary point k = (0, 1, 0) to the zone-boundary point k = (0.5, 0.5, 0). The least direct gap lies at the zone-boundary point k = (0.5, 0.5, 0). Here k is in the reciprocal axes of the conventional cell."], "on_the_method": {"known_error": "On compounds with a large volume per atom in our tests, it missed measured formation enthalpies by 0.06 eV per atom and volumes by 1.7% on average. Its competing phases and elements may have used any of our builds. Put on one zero, their energies agreed within 0.13 meV per atom in nine of ten, but about one magnetic run in fifty ended in another state."}}, "run_times": {"relaxation_and_ground_state": ["The learned potential PET-MAD, first guess at the structure, which DFT may not use (16 atoms): 15 s on 4 vCPUs (AMD EPYC).", "r²SCAN+rVV10 single point, 2 runs (16 atoms, 16 k-points): 19 s and 36 s (spin-polarised) on 4 vCPUs (Intel Xeon).", "r²SCAN+rVV10 single point, 2 runs (16 atoms): 8 s (72 k-points) and 9 s (16 k-points, spin-polarised) on 16 vCPUs (Intel Xeon).", "r²SCAN+rVV10 relaxation, 4 runs (16 atoms): from 7 s (16 k-points, 2 steps) to 33 s (16 k-points, 9 steps) on 16 vCPUs (Intel Xeon), summing to 63 s.", "r²SCAN+rVV10 single point with band energies, 3 runs (16 atoms, 16 k-points): from 12 s (bands at 53 k-points) to 17 s (bands at 62 k-points) on 16 vCPUs (Intel Xeon), summing to 41 s.", "r²SCAN+rVV10+SOC single point with band energies (16 atoms, 16 k-points, bands at 12 k-points): 28 s on 16 vCPUs (Intel Xeon).", "Together these used 44 vCPU-minutes."]}}